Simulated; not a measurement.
{"formula": "Sr4GdBiO8", "space_group": "P2/m", "property": "refractive index and optical absorption", "method": {"name": "r²SCAN by independent particles, moved to HSE06's gap, without excitons, local fields, phonons or spin–orbit coupling", "program": "dft", "known_error": "We have no test on magnets, and in our tests on 54 other crystals with direct gaps over 1.2 eV, it missed the refractive index measured below the gap by 3% on average."}, "notes": ["The onsets share the error of HSE06's gap. In our tests on 150 semiconductors to which it gave 1 to 4 eV, HSE06 missed the measured gap by 0.3 eV on average, and was up to about 1 eV too narrow in ionic ones.", "The remaining notes are on the crystal's structure and ground state.", "r²SCAN can choose the wrong magnetic order, or give one to a crystal that really has none."], "caution": "Some of these results are doubtful; see the notes after them.", "structure": {"cell": {"a": 6.194, "b": 3.524, "c": 10.252, "beta": 90.36}, "sites": [["Sr", "2m", 0.0643, 0, 0.311], ["Sr", "2m", 0.4242, 0, 0.8271], ["Gd", "1b", 0, 0.5, 0], ["Bi", "1h", 0.5, 0.5, 0.5], ["O", "2m", 0.2322, 0, 0.055], ["O", "2m", 0.2868, 0, 0.5443], ["O", "2n", 0.1437, 0.5, 0.795], ["O", "2n", 0.3696, 0.5, 0.3167]], "relaxed_in": "r²SCAN", "starting_structure": "a calculated one, made by putting other elements into a structure from the Materials Project or the Crystallography Open Database and relaxing it with the learned potential PET-OMat"}, "values": {"refractive_index_at_long_wavelengths": 2.12, "electronic_permittivity": 4.48, "refractive_index_at_589_nm": 1.97, "refractive_index_at_589_nm_by_polarisation": {"at 36° from c": 1.73, "along b": 2.08, "at 37° from a": 2.08}, "birefringence_at_long_wavelengths": 0.186, "birefringence_at_589_nm": 0.35, "abbe_number": null, "onset_of_direct_absorption_at_1_per_μm_eV": 1.38, "onset_above_band_gap_eV": 0.13, "onset_of_direct_absorption_at_10_per_μm_eV": 1.79, "direct_absorption_at_589_nm_per_μm": 5.5, "efficiency_of_an_ideal_solar_cell_0.5_μm_thick_by_direct_absorption_percent": 29.4}, "ground_state": {"method": "r²SCAN", "program": "dft", "energy_above_hull_meV_per_atom": 47, "magnetic_order": "antiferromagnetic"}, "notes_on_the_results": {"notes": ["Every transition is moved up by 0.88 eV, which makes the least direct gap 1.36 eV, as in HSE06. The band gap in HSE06 is 1.25 eV, and without phonons nothing is absorbed between the two.", "The transition across r²SCAN's least direct gap is weak: its Kane energy 2|p|²/m is 0.28 eV, as a mean over polarisations. That is summed over the 2 transitions within about 0.03 eV of the lowest. No transition at that point up to 3.0 eV higher has a mean Kane energy of 1 eV.", "Some polarisation reaches 1 per μm at 1.37 eV, and at 1.51 eV all of them do, a spread of 0.15 eV. The first polarisation lies along b and the last at 20° from a, 90° apart.", "Up to 8 eV, the mean ε₂, smoothed by 0.1 eV, has peaks of 2.0 at 1.7 eV, 1.2 at 3.0 eV, 1.5 at 3.8 eV and 4.9 at 7.0 eV.", "Light of 589 nm lies above the direct gap, so the index there is the real part of a complex one, which we haven't tested and which can change fast with the wavelength. The mean index rises by 0.1269 from 656 to 486 nm, for an Abbe number of 7.6, which doesn't count, since the crystal absorbs at or near those wavelengths.", "Sunlight (AM1.5G) offers 37.4 mA/cm² above the band gap of 1.25 eV, of which a film 500 nm thick on a mirror, with no reflection at its front, absorbs 33.4 by direct transitions. With only the radiative loss of a perfect absorber with that gap, a film's efficiency would be 29.4%. That is as uncertain as the absorption near the edge.", "The shift exceeds the gap that it corrects, so the strength of the absorption near the edge is uncertain. Where that absorption is strong, the index is uncertain too, even at long wavelengths. In a magnet one shift for all transitions is crude, and those within an ion's own shell, which colour many such crystals, are missing. If p, d or f levels of Bi form a band edge, spin–orbit coupling mixes them, which can brighten a weak or forbidden transition, though not one that parity forbids, and can shrink the spread between polarisations. r²SCAN misplaces the f levels of Gd, so the transitions from or to them are unreliable.", "The remaining notes are on the crystal's structure and ground state.", "In r²SCAN, a gap as narrow as this crystal's is often half the real one, or less."]}, "run_times": {"this_property": ["HSE06 single point with band energies (28 atoms, 15 k-points, bands at 6 k-points, spin-polarised): 46 s on 16 vCPUs (Intel Xeon).", "r²SCAN single point with independent-particle optics (28 atoms, 96 k-points, 277 bands, k·p interpolation between the k-points, spin-polarised): 3.0 min on 16 vCPUs (Intel Xeon).", "r²SCAN single point with independent-particle optics (28 atoms, 96 k-points, 1 k-point for the optics, 97 empty bands, spin-polarised): 50 s on 16 vCPUs (AMD EPYC).", "Together these used 74 vCPU-minutes."]}}